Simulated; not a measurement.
{"formula": "Pa2NpO7", "space_group": "R-3m", "property": "electric field gradients and quadrupole couplings", "method": {"name": "r²SCAN", "program": "dft", "known_error": "In our tests on 74 crystals, none a known magnet or with a U, 83 quadrupole couplings lay typically 10% from the measured ones, but small ones can be far off, and in four salts with nearly degenerate d orbitals Fe's Mössbauer splittings were mostly 1.6 to 3 times too large."}, "notes": ["The gradients are for atoms at rest. Vzz is the tensor's principal value of largest size. A coupling is the size of eQVzz/h, for the isotope's tabulated quadrupole moment Q (Stone, IAEA, INDC(NDS)-0833, 2021). A site's number counts its element's sites in the structure's order.", "Spin–orbit coupling is left out, which can move the gradients at and beside Pa and Np. In our tests it moved some heavy elements' by next to nothing, and Bi's in Bi₂Se₃ by over half.", "The gradients are those of the magnetic state, whose order, uneven filling of the orbitals or slight distortion can give a site a gradient or an asymmetry that the structure's symmetry forbids. Where it makes a site's atoms differ, the largest is given. An NQR line leaves out the hyperfine field of that order, which would split it.", "The remaining notes are on the crystal's structure and ground state.", "Few compounds of Pa have been made, so a missing competing phase is likelier than usual.", "A partly filled 5f shell has several states in r²SCAN, and a calculation can end in one that is up to 0.1 eV per atom above the lowest, with another gap and another ranking of the magnetic orders.", "The ground state's moments on neptunium are the spins alone, without the orbital moments that spin–orbit coupling brings. The real moments on neptunium, and their order, may be quite different, or they may vanish.", "r²SCAN puts the filled 5f levels of neptunium too high and the empty ones too low, so the real gap may be much wider than r²SCAN's, as it was by 1.5 to 2 eV in our tests of three dioxides.", "r²SCAN can choose the wrong magnetic order, or give one to a crystal that really has none."], "caution": "The crystal's structure or ground state is in some doubt; see the notes after the results.", "values": {"sites": {"Pa": {"Vzz_1e21_V_per_m2": null}, "Np": {"Vzz_1e21_V_per_m2": null}, "O1": {"Vzz_1e21_V_per_m2": 1.59, "asymmetry": 0.0, "Vzz_axis": "along c (towards a neighbouring Pa)", "isotope": "17O", "quadrupole_coupling_size_MHz": 0.984, "highest_NQR_line_MHz": 0.295}, "O2": {"Vzz_1e21_V_per_m2": 1.21, "asymmetry": 0.0, "Vzz_axis": "along c (towards a neighbouring Np)", "isotope": "17O", "quadrupole_coupling_size_MHz": 0.751, "highest_NQR_line_MHz": 0.225}, "O3": {"Vzz_1e21_V_per_m2": -1.48, "asymmetry": 0.0, "Vzz_axis": "along c", "isotope": "17O", "quadrupole_coupling_size_MHz": 0.917, "highest_NQR_line_MHz": 0.275}, "O4": {"Vzz_1e21_V_per_m2": 0.15, "asymmetry": 0.0, "Vzz_axis": "along c (towards a neighbouring Pa)", "isotope": "17O", "quadrupole_coupling_size_MHz": 0.093, "highest_NQR_line_MHz": 0.028}}}, "structure": {"cell": {"a": 3.865, "c": 31.356}, "sites": [["Pa", "6c", 0, 0, 0.4334], ["Np", "3a", 0, 0, 0], ["O", "3b", 0, 0, 0.5], ["O", "6c", 0, 0, 0.0733], ["O", "6c", 0, 0, 0.2211], ["O", "6c", 0, 0, 0.3584]], "relaxed_in": "r²SCAN", "starting_structure": "a calculated one from the Alexandria database"}, "ground_state": {"method": "r²SCAN", "program": "dft", "energy_above_hull_meV_per_atom": 1, "magnetic_order": "ferromagnetic", "kind_of_order_is_decided_in_this_method": false}, "notes_on_the_results": {"notes": ["In 10²¹ V/m², Vzz comes out as −1.04 (asymmetry 0.00) at Pa and −9.26 (asymmetry 0.00) at Np. That isn't given as a value, since the f shell may be partly filled, and this calculation can't be relied on for which of its orbitals are filled.", "By Löwdin's projections, O1's p orbital along the axis of Vzz holds 1.49 electrons, and the two across it 1.60 each on average; O2's p orbital along the axis of Vzz holds 1.58 electrons, and the two across it 1.61 each on average; O3's p orbital along the axis of Vzz holds 1.63 electrons, and the two across it 1.56 each on average. These counts move charge from anions to cations, so they compare only between sites with like neighbours, and to about 0.03 electron. In our tests an imbalance of under 0.2 electron followed the gradient poorly.", "The remaining notes are on the crystal's structure and ground state.", "The magnetic order is undecided, since the lowest states are too close to rank with confidence."]}, "run_times": {"this_property": ["r²SCAN single point with electric field gradients (10 atoms, 392 k-points, spin-polarised): 65 s on 4 vCPUs (Intel Xeon).", "r²SCAN single point (10 atoms, 392 k-points, spin-polarised): 67 s on 4 vCPUs (Intel Xeon).", "Together these used 8.8 vCPU-minutes."]}}